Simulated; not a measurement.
{"formula": "RbInI4", "space_group": "R3c", "property": "Bader charges", "method": {"name": "r²SCAN+rVV10, with Bader's analysis of the density", "program": "our DFT code", "known_error": "In our tests on over 100 crystals, our DFT code's and VASP's mean charges of an element differed by 0.01 e in the median, and by about 0.3 e at most, in perchlorates, where our DFT code's match a calculation with all the electrons."}, "notes": ["A Bader charge is not an oxidation state: in a salt it's usually smaller, and in an alloy it also counts how the atoms share the space.", "Our own script averages the atoms' charges, and gives any maximum of the density on a bond between two like atoms of a non-metal or metalloid to those atoms.", "The values leave out spin–orbit coupling.", "The remaining notes are on the crystal's structure and ground state.", "The gap of a halide in r²SCAN+rVV10 is typically 25 to 35% too narrow, by our tests.", "With spin–orbit coupling a gap in r²SCAN+rVV10 is usually too narrow, so it needn't be nearer the real one than the gap without."], "caution": "The crystal's structure or ground state is in some doubt; see the notes after the results.", "values": {"mean_charges_e": {"Rb": 0.84, "In": 1.14, "I": -0.5}, "mean_basin_volumes_Å3": {"Rb": 30.4, "In": 21.2, "I": 53.8}}, "structure": {"cell": {"a": 24.139, "c": 9.738}, "sites": [["Rb", "18b", 0.0084, 0.2145, 0], ["In", "18b", 0.0136, 0.1996, 0.5226], ["I", "18b", 0.0392, 0.115, 0.3934], ["I", "18b", 0.0448, 0.4928, 0.3423], ["I", "18b", 0.0607, 0.3876, 1.001], ["I", "18b", 0.1997, 0.4444, 0.3611]], "relaxed_in": "r²SCAN+rVV10", "starting_structure": "a measured one from the Crystallography Open Database"}, "ground_state": {"method": "r²SCAN+rVV10", "program": "our DFT code", "energy_above_hull_meV_per_atom": 0, "magnetic_order": "none"}, "notes_on_the_results": {"notes": ["The basins leave out 2% of the cell, where the density is under 0.001 electrons per bohr³.", "The remaining notes are on the crystal's structure and ground state.", "Learned potentials relaxed some other structures of this formula and put them higher, and DFT didn't calculate them, so one may still be lower.", "The ground state's band edges weren't searched for again with spin–orbit coupling, so its gap with that may be too wide."]}, "run_times": {"this_property": ["Our DFT code, r²SCAN+rVV10 single point with Bader charges (36 atoms, 32 k-points): 67 s on 16 vCPUs (AMD EPYC)."]}}